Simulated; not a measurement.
{"formula": "MgNiBN", "space_group": "P4/nmm", "property": "relaxed structure and formation energy", "method": {"name": "r²SCAN", "program": "dft", "known_error": "On compounds other than oxides and halides in our tests, it missed measured formation enthalpies by 0.06 eV per atom and volumes by 1.6% on average. Its competing phases and elements may have used any of our builds. Put on one zero, their energies agreed within 0.13 meV per atom in nine of ten, but about one magnetic run in fifty ended in another state."}, "notes": ["A learned potential took the relaxation's first steps, and DFT finished it. No distortion of lower symmetry was looked for, except any that an order of spins or orbitals brings, so the crystal may be unstable against one.", "The hull is built from a list of measured and predicted phases of these elements, in the same method. Most of those were relaxed by a learned potential and then loosely by DFT, which in a few left the potential's cell as it was.", "In our tests the cohesive energies of 22 transition metals missed by 0.4 eV per atom on average, and a compound carries its elements' errors in proportion.", "The states at the Fermi level are averaged over about 0.1 eV.", "Our list of phases has no other structure of this formula, so none was compared."], "caution": "Some of these results are doubtful; see the notes after them.", "values": {"formation_energy_eV_per_atom": -0.726, "energy_above_hull_meV_per_atom": 65, "cohesive_energy_eV_per_atom": 5.06, "band_gap_eV": 0.0, "states_at_fermi_level_per_eV_per_atom": 0.12, "unenhanced_sommerfeld_coefficient_mJ_per_K2_per_mol_of_atoms": 0.29, "density_g_per_cm3": 4.51, "volume_Å3_per_atom": 9.92, "magnetic_order": "none", "dimensions_of_bonding": 3, "is_polar": false, "nearest_neighbours_Å": {"B–N": 1.38, "Ni–B": 2.05, "Mg–N": 2.1}, "neighbours": {"Mg": "5 N (1 at 2.10 and 4 at 2.32 Å) [MgN₅ square pyramid]", "Ni": "4 B at 2.05 Å and 4 Ni at 2.32 Å [NiB₄ tetrahedron]", "B": "1 N at 1.38 Å and 4 Ni at 2.05 Å", "N": "1 B at 1.38 Å and 5 Mg (1 at 2.10 and 4 at 2.32 Å)"}, "shortest_distances_of_other_pairs_Å": {"Mg–Ni": 3.11, "Mg–Mg": 3.12}, "lowest_mixture_of_other_formulas": [{"formula": "BN", "space_group": "P6_3/mmc", "share_of_atoms": 0.3, "formation_energy_eV_per_atom": -1.379, "structure_is_from": "the Materials Project"}, {"formula": "Mg3Ni7B2", "space_group": "R-3m", "share_of_atoms": 0.3, "formation_energy_eV_per_atom": -0.296, "structure_is_by_analogy": true}, {"formula": "Mg3N2", "space_group": "Ia-3", "share_of_atoms": 0.25, "formation_energy_eV_per_atom": -0.922, "structure_is_from": "the Materials Project"}, {"formula": "MgNi3B2", "space_group": "P6_422", "share_of_atoms": 0.15, "formation_energy_eV_per_atom": -0.393, "structure_is_from": "the Materials Project"}], "energy_above_that_mixture_meV_per_atom": 65}, "structure": {"origin_choice": 2, "cell": {"a": 3.283, "c": 7.362}, "sites": [["Mg", "2c", 0.25, 0.25, 0.3589], ["Ni", "2a", 0.75, 0.25, 0], ["B", "2c", 0.25, 0.25, 0.8326], ["N", "2c", 0.25, 0.25, 0.6447]], "relaxed_in": "r²SCAN", "before_relaxation": {"source": "a calculated one from the Alexandria database", "space_group": "P4/nmm", "origin_choice": 2, "cell": {"a": 3.327, "c": 7.344}, "sites": [["Mg", "2c", 0.25, 0.25, 0.3563], ["Ni", "2a", 0.75, 0.25, 0], ["B", "2c", 0.25, 0.25, 0.8328], ["N", "2c", 0.25, 0.25, 0.6439]]}}, "notes_on_the_results": {"notes": ["Through its 5 N, Mg shares edges with 8 Mg, and corners with 4 Mg (Mg–N–Mg 179°). That count leaves out Ni and B.", "The formation energy is relative to hcp Mg, ferromagnetic fcc Ni, α-rhombohedral B and N₂ molecules.", "No lower state came from starting with parallel spins.", "It has no gap, as the valence and conduction bands overlap, by at least 0.24 eV.", "Its bands, in r²SCAN, touch or overlap only slightly, and that functional can close a real gap."]}, "run_times": {"relaxation_and_ground_state": ["The learned potential PET-OMat, first guess at the structure, which DFT may not use (8 atoms): 11 s on 4 vCPUs (AMD EPYC).", "r²SCAN single point, 5 runs (8 atoms): from 5 s (128 k-points, spin-polarised) to 13 s (1,152 k-points) on 4 vCPUs, summing to 45 s.", "r²SCAN relaxation (8 atoms, 486 k-points, 7 steps): 16 s on 4 vCPUs (Intel Xeon).", "r²SCAN single point with band energies, 3 runs (8 atoms, 576 k-points): from 8 s (bands at 234 k-points) to 11 s (bands at 44 k-points) on 4 vCPUs, summing to 29 s.", "r²SCAN single point with band energies (8 atoms, 576 k-points, bands at 800 k-points): 5 s on 16 vCPUs (AMD EPYC).", "Together these used 8.1 vCPU-minutes."]}}